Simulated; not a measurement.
{"material": "amorphous SiO₂/largely crystalline HfO₂ with an oxide layer of 50% Mo and 50% Yb", "family": "dipole layers between amorphous silica and largely crystalline hafnia", "design": {"dopant": "Yb", "codopant": "Mo", "share": 50}, "added_cations_1e14_per_cm2": {"Mo": 3.63, "Yb": 3.63}, "method": "Learned potentials made this structure. NEP89 quenched the two films, and PET-MAD relaxed them, and then, with every mass set to 25 u, melted the middle of the stack at 5000 K, held it at 3200 K for 4.5 ps, cooled it to 1400 K in 9 ps and then to 100 K, and relaxed it. r²SCAN in VASP at 420 eV (PAW, Γ point, dipole correction) then relaxed it for up to 12 steps, towards 0.12 eV/Å. Atoms tagged 0 stayed where the potentials put them, and those tagged 2 moved as one body. A threshold shift is the vacuum step of a blank, which is the same stack with a layer of HfO₂, less this stack's. The learned potential is poor for open 4f shells, so it melted Lu in place of Yb, and only the DFT relaxation tells the two apart. There Yb is trivalent, with its 4f electrons held in the core, so their levels are left out of the gap. Our DFT code has no PAW file of Eu, Gd or Yb with 4f in the core, so VASP calculated these cells. The undoped ones are our DFT code's.", "check_against_measurements": "This method missed its check: for six elements, differences between mean shifts were 0.32 V off, where 0.25 was allowed and predicting no change gives 0.44. That supports a large change's direction, and not its size. The other quantities are unchecked. No measured shift was compared for Mo. No measured shift was compared for Yb.", "limits": "There is no silicon channel, gate metal or fixed charge, and the layer was put at the interface by hand. The potentials have no explicit long-range electrostatics. PET-MAD's energies favour large dipoles more than r²SCAN's do, so it probably exaggerates differences between layers. The slab's free faces can set its gap. The melt's height is fixed by an assumed volume for each oxide, which the added thickness mostly repeats.", "note": "This is one small glass. Its step scatters from glass to glass by 0.6 to 1.2 V, depending on the layer, so only the mean of many is a prediction. A state's shares are of its weight inside VASP's PAW spheres, and another division would give other shares.", "zero_of_the_shifts": "The blank only adds HfO₂ to HfO₂, which should shift nothing, yet its vacuum step lies 0.26 ± 0.05 V from that of the stack with no layer, for an unknown cause. So the zero of these shifts is unsure by about that much, and those from the blank were mostly more negative than the measured ones. This layer's mean shift is negative from the blank and positive from the stack with no layer, so the calculation doesn't show which way it moves a threshold.", "threshold_shift_of_all_cells_V": {"mean": -0.118, "standard_error": 0.078, "cells": 128, "mean_from_the_stack_with_no_layer": 0.147}, "r2SCAN": {"vacuum_step_hafnia_less_silica_eV": -1.888, "slab_gap_eV": 1.845, "highest_filled_state_shares": {"O": 0.94, "Si": 0.01, "Hf": 0.0, "Yb": 0.05, "Mo": 0.0}, "lowest_empty_state_shares": {"O": 0.23, "Si": 0.0, "Hf": 0.07, "Yb": 0.0, "Mo": 0.71}, "threshold_shift_V": 0.28, "largest_force_left_eV_per_angstrom": 0.148, "dopants": {"Mo": {"effective_coordination_number": 4.26, "oxygen_bond_angstrom": 1.812, "share_of_its_oxygens_on_Si": 0.11, "share_of_its_oxygens_on_Hf": 0.61}, "Yb": {"effective_coordination_number": 4.4, "oxygen_bond_angstrom": 2.166, "share_of_its_oxygens_on_Si": 0.58, "share_of_its_oxygens_on_Hf": 0.16}}, "Si_O_Si_bridges": 41, "oxygens_on_one_Si": 14, "O_O_bonds": 0}, "structure_from_the_learned_potentials": {"cell_angstrom": [10.5, 10.5, 30.0], "elements": "O O O Si O Si O Si O O O Si Si O Si O Si O O Si O O O Si Si O O O Si Si O Si O Si O Si O Si O Si O O Si O Si O O O O Si O O O O O O O O O O Si O Si O Si O O O O O Si O Hf Hf O Hf O O O O O O Hf O Hf Hf O Hf O Hf O O O O O Hf Hf Hf O O Hf O Hf O O O O Hf Hf O O O Hf O O O Hf O O Hf O O O Hf O O O O O O Hf O Hf O O O Hf O O Hf O O Hf O Yb Mo O O Yb O O O O O O Mo Yb Mo O O O O O O O Mo Yb O O O", "tags": "11101001101000111110100100000011100101010110010010110101001111001000111022211212212212111122111211121212112121212212112221222121211121221212122111111111111111111111111111", "positions_angstrom": [[2.69, 5.756, 10.052], [5.694, 0.014, 17.21], [4.739, 0.49, 10.019], [3.048, 6.274, 8.577], [6.066, 6.404, 10.372], [3.704, 4.766, 6.111], [3.866, 1.414, 7.622], [7.674, 9.431, 12.792], [10.035, 7.273, 11.645], [5.513, 8.206, 5.497], [5.07, 6.986, 12.839], [8.765, 9.824, 6.43], [5.03, 0.634, 8.439], [2.208, 0.648, 5.673], [2.546, 10.063, 11.471], [6.502, 10.324, 12.014], [5.669, 7.405, 9.155], [7.252, 5.41, 12.529], [8.416, 1.602, 9.979], [8.962, 6.721, 6.621], [2.541, 1.065, 12.155], [8.94, 5.704, 7.9], [10.147, 10.12, 5.585], [2.614, 4.651, 11.271], [7.987, 1.631, 8.416], [7.657, 6.452, 5.65], [0.04, 3.918, 9.058], [5.44, 9.821, 7.547], [5.764, 9.775, 5.94], [8.961, 4.293, 8.697], [1.338, 9.178, 12.071], [5.392, 9.845, 10.964], [0.558, 1.391, 9.417], [3.611, 1.467, 6.022], [2.461, 5.691, 5.508], [2.784, 7.563, 17.157], [8.666, 0.412, 7.619], [8.386, 2.833, 11.034], [1.766, 6.825, 7.755], [0.889, 10.318, 9.2], [6.324, 6.992, 7.694], [8.188, 4.241, 10.128], [4.304, 10.145, 16.396], [6.371, 1.542, 8.489], [6.106, 6.777, 6.089], [9.205, 9.753, 12.3], [8.414, 3.063, 7.767], [5.112, 5.533, 5.686], [2.342, 10.11, 9.886], [1.471, 6.856, 6.146], [6.028, 8.82, 9.888], [10.32, 9.378, 9.958], [4.819, 0.511, 5.345], [4.976, 9.181, 15.254], [8.879, 8.308, 7.026], [7.379, 2.727, 12.223], [3.632, 4.993, 7.732], [3.628, 3.132, 5.699], [1.45, 5.134, 12.281], [10.014, 3.03, 11.432], [10.301, 8.835, 11.506], [4.01, 9.354, 11.807], [1.202, 9.896, 6.092], [1.726, 8.403, 5.612], [6.426, 6.691, 11.988], [1.096, 9.805, 7.696], [4.09, 7.516, 8.775], [7.354, 10.024, 5.613], [4.654, 2.022, 13.77], [1.091, 7.45, 17.072], [0.599, 2.844, 10.132], [10.402, 6.494, 5.879], [4.282, 9.267, 24.221], [9.539, 9.262, 24.233], [5.429, 0.514, 24.655], [3.572, 9.057, 20.616], [1.91, 4.208, 20.886], [0.502, 2.262, 22.837], [1.965, 7.37, 20.995], [5.754, 5.766, 22.836], [5.425, 4.017, 24.65], [2.852, 10.084, 14.212], [4.278, 5.763, 24.22], [8.285, 2.262, 22.65], [5.881, 0.518, 19.244], [1.62, 0.514, 23.119], [7.113, 0.364, 20.924], [0.755, 7.661, 19.35], [9.671, 0.398, 20.757], [6.093, 3.92, 19.357], [0.505, 9.264, 22.838], [8.28, 5.766, 22.65], [1.685, 1.02, 20.763], [7.212, 3.92, 21.035], [4.869, 2.254, 19.026], [1.615, 7.513, 23.115], [2.336, 2.74, 16.826], [3.413, 2.371, 20.516], [9.675, 3.953, 20.68], [2.989, 0.519, 24.594], [8.493, 9.222, 20.453], [0.182, 7.508, 24.648], [3.41, 5.735, 20.478], [5.424, 7.514, 24.652], [5.986, 7.029, 17.035], [7.221, 7.554, 20.982], [8.243, 0.514, 24.612], [6.073, 7.329, 19.26], [4.279, 2.263, 24.223], [4.303, 0.489, 20.694], [3.028, 5.76, 22.632], [1.951, 9.413, 19.493], [1.616, 4.012, 23.116], [3.034, 9.275, 22.633], [10.434, 5.822, 19.128], [5.76, 9.267, 22.842], [8.609, 2.192, 20.564], [7.339, 2.153, 19.046], [2.985, 4.015, 24.589], [9.537, 2.26, 24.233], [0.5, 5.761, 22.833], [4.989, 9.099, 19.215], [8.239, 7.515, 24.606], [6.87, 4.015, 23.132], [0.182, 4.011, 24.651], [1.352, 0.893, 17.78], [3.032, 2.262, 22.632], [3.692, 4.236, 16.647], [2.986, 7.516, 24.584], [9.75, 7.618, 20.735], [8.766, 5.769, 20.594], [10.104, 9.39, 18.869], [9.534, 5.76, 24.232], [4.862, 5.584, 18.898], [8.239, 4.013, 24.606], [8.289, 9.272, 22.65], [0.636, 3.913, 19.18], [0.186, 0.511, 24.653], [4.612, 7.295, 20.861], [6.874, 0.515, 23.136], [7.444, 8.963, 18.721], [5.759, 2.264, 22.842], [6.869, 7.515, 23.133], [9.136, 8.162, 15.929], [5.764, 3.878, 12.93], [0.654, 0.416, 19.322], [7.44, 5.696, 19.154], [6.325, 4.205, 17.227], [3.718, 8.027, 13.966], [1.93, 2.453, 14.722], [4.049, 4.323, 11.908], [1.145, 8.048, 14.416], [10.034, 5.809, 14.616], [7.405, 7.954, 12.183], [3.211, 9.132, 17.121], [0.046, 7.266, 15.469], [9.921, 5.417, 12.426], [3.062, 1.321, 13.94], [0.769, 3.829, 17.162], [3.594, 1.084, 16.099], [2.07, 3.25, 10.568], [2.748, 6.919, 18.671], [4.54, 4.037, 20.837], [10.175, 2.095, 19.127], [5.569, 5.09, 14.851], [5.176, 5.319, 16.513], [6.972, 8.919, 16.247], [2.453, 2.968, 18.847], [3.475, 6.815, 15.912], [7.528, 9.558, 14.365]]}, "structure_after_r2SCAN": {"cell_angstrom": [10.5, 10.5, 30.0], "elements": "O O O Si O Si O Si O O O Si Si O Si O Si O O Si O O O Si Si O O O Si Si O Si O Si O Si O Si O Si O O Si O Si O O O O Si O O O O O O O O O O Si O Si O Si O O O O O Si O Hf Hf O Hf O O O O O O Hf O Hf Hf O Hf O Hf O O O O O Hf Hf Hf O O Hf O Hf O O O O Hf Hf O O O Hf O O O Hf O O Hf O O O Hf O O O O O O Hf O Hf O O O Hf O O Hf O O Hf O Yb Mo O O Yb O O O O O O Mo Yb Mo O O O O O O O Mo Yb O O O", "tags": "11101001101000111110100100000011100101010110010010110101001111001000111022211212212212111122111211121212112121212212112221222121211121221212122111111111111111111111111111", "positions_angstrom": [[2.727, 5.719, 10.054], [5.933, -0.55, 17.239], [4.788, 0.418, 10.025], [3.048, 6.274, 8.577], [6.069, 6.323, 10.335], [3.704, 4.766, 6.111], [3.866, 1.414, 7.622], [7.707, 9.277, 12.795], [10.043, 7.153, 11.629], [5.513, 8.206, 5.497], [5.156, 6.622, 12.853], [8.765, 9.824, 6.43], [5.03, 0.634, 8.439], [2.208, 0.648, 5.673], [2.61, 9.851, 11.454], [6.52, 10.182, 12.054], [5.677, 7.368, 9.146], [7.368, 5.248, 12.459], [8.437, 1.553, 9.965], [8.962, 6.721, 6.621], [2.662, 0.836, 12.193], [8.94, 5.704, 7.9], [10.147, 10.12, 5.585], [2.655, 4.572, 11.236], [7.987, 1.631, 8.416], [7.657, 6.452, 5.65], [0.04, 3.918, 9.058], [5.44, 9.821, 7.547], [5.764, 9.775, 5.94], [8.961, 4.293, 8.697], [1.361, 9.022, 12.058], [5.448, 9.741, 10.933], [0.562, 1.341, 9.415], [3.611, 1.467, 6.022], [2.461, 5.691, 5.508], [3.041, 7.014, 17.165], [8.666, 0.412, 7.619], [8.413, 2.766, 11.026], [1.766, 6.825, 7.755], [0.901, 10.269, 9.209], [6.324, 6.992, 7.694], [8.198, 4.183, 10.135], [4.533, 9.624, 16.415], [6.371, 1.542, 8.489], [6.106, 6.777, 6.089], [9.225, 9.618, 12.284], [8.414, 3.063, 7.767], [5.112, 5.533, 5.686], [2.352, 10.029, 9.887], [1.471, 6.856, 6.146], [6.135, 8.762, 9.848], [10.342, 9.3, 9.952], [4.819, 0.511, 5.345], [5.186, 8.645, 15.279], [8.879, 8.308, 7.026], [7.429, 2.586, 12.224], [3.632, 4.993, 7.732], [3.628, 3.132, 5.699], [1.497, 5.059, 12.26], [10.042, 2.98, 11.408], [10.326, 8.715, 11.482], [4.077, 9.12, 11.676], [1.202, 9.896, 6.092], [1.726, 8.403, 5.612], [6.494, 6.508, 11.937], [1.096, 9.805, 7.696], [4.09, 7.516, 8.775], [7.354, 10.024, 5.613], [4.791, 1.818, 13.781], [1.338, 6.894, 17.098], [0.616, 2.804, 10.092], [10.402, 6.494, 5.879], [4.682, 8.624, 24.202], [9.938, 8.619, 24.215], [5.828, -0.129, 24.636], [3.916, 8.406, 20.597], [2.293, 3.555, 20.91], [0.902, 1.619, 22.818], [2.339, 6.721, 20.998], [6.154, 5.123, 22.818], [5.824, 3.374, 24.632], [3.183, 9.694, 14.123], [4.678, 5.12, 24.202], [8.684, 1.619, 22.632], [6.227, -0.131, 19.262], [2.019, -0.129, 23.1], [7.476, -0.257, 20.938], [1.083, 7.027, 19.389], [10.02, -0.229, 20.774], [6.444, 3.284, 19.333], [0.905, 8.62, 22.819], [8.68, 5.122, 22.631], [2.059, 0.383, 20.772], [7.563, 3.285, 21.019], [5.229, 1.616, 19.043], [2.014, 6.87, 23.096], [2.639, 2.198, 16.853], [3.786, 1.735, 20.505], [10.014, 3.328, 20.718], [3.388, -0.124, 24.575], [8.848, 8.605, 20.458], [0.581, 6.865, 24.63], [3.777, 5.103, 20.471], [5.824, 6.871, 24.633], [6.278, 6.492, 17.074], [7.584, 6.932, 20.969], [8.642, -0.129, 24.593], [6.418, 6.722, 19.252], [4.679, 1.62, 24.204], [4.658, -0.166, 20.68], [3.427, 5.117, 22.613], [2.268, 8.766, 19.534], [2.015, 3.369, 23.097], [3.433, 8.632, 22.615], [10.786, 5.188, 19.195], [6.159, 8.624, 22.823], [8.952, 1.571, 20.557], [7.679, 1.524, 19.047], [3.385, 3.372, 24.571], [9.936, 1.616, 24.214], [0.899, 5.118, 22.814], [5.295, 8.456, 19.192], [8.639, 6.871, 24.588], [7.27, 3.371, 23.114], [0.581, 3.368, 24.632], [1.641, 0.268, 17.799], [3.432, 1.618, 22.614], [3.976, 3.7, 16.693], [3.385, 6.873, 24.565], [10.096, 6.994, 20.762], [9.12, 5.142, 20.584], [10.432, 8.743, 18.89], [9.934, 5.117, 24.213], [5.201, 4.976, 18.891], [8.638, 3.37, 24.588], [8.688, 8.628, 22.632], [0.977, 3.268, 19.24], [0.586, -0.132, 24.635], [4.972, 6.653, 20.844], [7.274, -0.128, 23.117], [7.738, 8.436, 18.76], [6.158, 1.621, 22.824], [7.269, 6.872, 23.114], [9.378, 7.834, 15.956], [5.801, 3.741, 12.893], [0.988, -0.223, 19.346], [7.776, 5.079, 19.16], [6.628, 3.628, 17.213], [3.816, 7.586, 14.027], [2.09, 1.951, 14.836], [4.072, 4.18, 11.877], [1.408, 7.68, 14.47], [10.168, 5.516, 14.587], [7.392, 7.814, 12.18], [3.43, 8.601, 17.122], [0.269, 6.896, 15.492], [9.943, 5.268, 12.358], [3.273, 0.961, 13.94], [1.075, 3.251, 17.256], [3.867, 0.579, 16.128], [2.092, 3.19, 10.519], [3.07, 6.332, 18.661], [4.903, 3.414, 20.8], [10.504, 1.475, 19.173], [5.824, 4.675, 14.892], [5.461, 4.779, 16.579], [7.188, 8.443, 16.189], [2.791, 2.314, 18.87], [3.71, 6.284, 15.907], [7.653, 9.318, 14.387]]}, "run_times": ["melt and quench of 2 cells with the learned potential PET-MAD, 64 runs (170 atoms): 2,215 to 4,688 s each on 4 vCPUs (AMD EPYC, Intel Xeon).", "r²SCAN relaxation in VASP, 128 runs (170 atoms): 1,305 to 7,396 s each on 16 vCPUs (AMD EPYC, Intel Xeon).", "HSE06 single point in VASP, 4 runs (170 atoms): 1,923 to 3,424 s each on 16 vCPUs (AMD EPYC, Intel Xeon)."]}